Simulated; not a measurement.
{"material": "amorphous SiO₂/largely crystalline HfO₂ with an oxide layer of 75% Ag and 25% Be", "family": "dipole layers between amorphous silica and largely crystalline hafnia", "design": {"dopant": "Be", "codopant": "Ag", "share": 75}, "added_cations_1e14_per_cm2": {"Ag": 5.44, "Be": 1.81}, "method": "Learned potentials made this structure. NEP89 quenched the two films, and PET-MAD relaxed them, and then, with every mass set to 25 u, melted the middle of the stack at 5000 K, held it at 3200 K for 4.5 ps, cooled it to 1400 K in 9 ps and then to 100 K, and relaxed it. r²SCAN at 500 eV (PAW, Γ point, dipole correction) then relaxed it for up to 12 steps, towards 0.12 eV/Å. Atoms tagged 0 stayed where the potentials put them, and those tagged 2 moved as one body. The undoped stacks' and crystalline oxides' values were calculated beforehand in the DFT code, with the same PAW files. A threshold shift is the vacuum step of a blank, which is the same stack with a layer of HfO₂, less this stack's.", "check_against_measurements": "This method missed its check: for six elements, differences between mean shifts were 0.32 V off, where 0.25 was allowed and predicting no change gives 0.44. That supports a large change's direction, and not its size. The other quantities are unchecked. No measured shift was compared for Ag. No measured shift was compared for Be.", "limits": "There is no silicon channel, gate metal or fixed charge, and the layer was put at the interface by hand. The potentials have no explicit long-range electrostatics. PET-MAD's energies favour large dipoles more than r²SCAN's do, so it probably exaggerates differences between layers. The slab's free faces can set its gap. The melt's height is fixed by an assumed volume for each oxide, which the added thickness mostly repeats.", "note": "This is one small glass. Its step scatters from glass to glass by 0.6 to 1.2 V, depending on the layer, so only the mean of many is a prediction. A state's shares are as the DFT code divides it among the atoms, and another division would give other shares.", "zero_of_the_shifts": "The blank only adds HfO₂ to HfO₂, which should shift nothing, yet its vacuum step lies 0.26 ± 0.05 V from that of the stack with no layer, for an unknown cause. So the zero of these shifts is unsure by about that much, and those from the blank were mostly more negative than the measured ones.", "threshold_shift_of_all_cells_V": {"mean": -0.872, "standard_error": 0.078, "cells": 122, "mean_from_the_stack_with_no_layer": -0.612}, "r2SCAN": {"vacuum_step_hafnia_less_silica_eV": -1.053, "slab_gap_eV": 0.466, "highest_filled_state_shares": {"O": 0.38, "Si": 0.02, "Hf": 0.01, "Ag": 0.58, "Be": 0.0}, "lowest_empty_state_shares": {"O": 0.28, "Si": 0.01, "Hf": 0.02, "Ag": 0.68, "Be": 0.01}, "threshold_shift_V": -0.54, "largest_force_left_eV_per_angstrom": 0.112, "dopants": {"Ag": {"effective_coordination_number": 2.61, "oxygen_bond_angstrom": 2.278, "share_of_its_oxygens_on_Si": 0.54, "share_of_its_oxygens_on_Hf": 0.54}, "Be": {"effective_coordination_number": 2.99, "oxygen_bond_angstrom": 1.524, "share_of_its_oxygens_on_Si": 0.67, "share_of_its_oxygens_on_Hf": 0.5}}, "Si_O_Si_bridges": 42, "oxygens_on_one_Si": 12, "O_O_bonds": 0}, "structure_from_the_learned_potentials": {"cell_angstrom": [10.5, 10.5, 28.0], "elements": "O O O Si O O Si O O Si Si Si O O Si Si O Si O Si O Si Si Si O O Si O Si O O O Si Si O O Si O O Si O O Si O O O O O O O O O O Si O Si Si O O Si O O O O O O O O Si O O O O O O O Hf Hf Hf Hf Hf Hf O Hf O Hf O O O O Hf O Hf O O O Hf O O Hf O O O O O O Hf Hf O O O O Hf Hf O O O O O O O O O O Hf O O O O O Hf Hf Hf Hf O Hf O Hf O O O O O Hf Ag Ag O O Be O Ag Ag Ag Ag O O Be", "tags": "1001000010000011101111011111001000101000010000101111001100011000011101012112222121111112122211222211221111112121212121112122212122112222121212211111111111111", "positions_angstrom": [[1.863, 2.345, 11.413], [1.394, 6.51, 7.281], [8.62, 4.161, 5.023], [9.496, 7.625, 10.453], [8.257, 10.079, 8.563], [5.277, 7.773, 5.495], [3.845, 8.242, 6.063], [9.301, 0.424, 6.462], [5.096, 8.241, 10.069], [4.896, 7.31, 8.774], [1.675, 0.043, 8.649], [8.517, 4.153, 8.151], [9.757, 8.275, 7.195], [2.667, 0.768, 7.612], [8.189, 9.572, 10.12], [7.725, 3.352, 13.34], [6.657, 2.534, 12.411], [6.628, 7.547, 6.349], [4.372, 5.872, 9.338], [3.013, 1.53, 10.687], [3.744, 2.281, 9.473], [5.972, 7.847, 14.24], [4.367, 3.67, 6.066], [4.739, 8.026, 11.64], [7.963, 7.91, 9.983], [9.515, 6.439, 11.559], [9.055, 4.864, 11.139], [9.768, 9.219, 10.752], [2.022, 5.938, 5.898], [6.277, 7.185, 7.916], [7.337, 10.449, 11.086], [3.202, 4.806, 5.932], [3.911, 0.792, 6.601], [8.727, 9.536, 7.113], [6.202, 2.461, 9.798], [3.847, 7.892, 7.667], [7.536, 9.805, 15.875], [3.892, 2.138, 5.643], [4.679, 3.568, 7.655], [0.535, 7.675, 8.001], [0.061, 2.708, 6.192], [10.318, 3.932, 11.172], [7.195, 4.681, 5.694], [7.486, 8.92, 6.281], [1.434, 8.998, 8.245], [0.747, 5.16, 5.181], [4.633, 8.741, 14.624], [3.81, 9.864, 5.82], [0.045, 7.038, 9.383], [9.096, 2.587, 13.573], [6.039, 7.858, 12.62], [4.364, 1.47, 11.731], [7.202, 4.192, 7.232], [10.064, 4.243, 5.843], [7.998, 4.658, 12.368], [3.84, 5.303, 10.77], [5.148, 2.332, 8.584], [7.341, 6.294, 5.632], [0.371, 0.977, 8.448], [5.534, 2.664, 11.305], [2.354, 0.154, 10.121], [2.702, 7.331, 5.309], [9.688, 4.899, 7.294], [8.979, 2.593, 8.268], [5.714, 4.137, 5.216], [2.31, 4.876, 10.823], [4.819, 4.12, 11.336], [8.357, 4.806, 9.643], [9.943, 1.676, 7.316], [3.932, 6.594, 11.8], [5.21, 1.019, 7.597], [3.879, 9.274, 12.115], [9.986, 0.837, 22.977], [5.921, 6.409, 14.928], [7.791, 1.808, 17.424], [1.237, 3.23, 20.961], [2.989, 4.647, 21.442], [1.236, 1.985, 22.548], [8.242, 7.229, 22.552], [9.792, 5.806, 17.444], [6.489, 4.648, 21.441], [8.321, 3.139, 18.826], [4.82, 8.206, 17.371], [8.244, 8.434, 18.828], [8.567, 9.43, 17.102], [2.33, 1.178, 16.181], [6.614, 9.556, 19.292], [8.248, 8.479, 20.969], [1.003, 4.764, 17.184], [1.238, 5.758, 21.161], [9.989, 9.894, 21.455], [1.24, 8.479, 20.968], [1.236, 3.483, 18.756], [8.921, 6.092, 15.643], [9.992, 8.526, 22.931], [2.988, 8.528, 22.925], [8.238, 1.982, 22.547], [2.986, 3.28, 22.917], [2.396, 0.603, 14.152], [7.0, 5.294, 16.177], [9.987, 3.278, 22.922], [4.737, 0.509, 21.158], [0.893, 10.269, 17.174], [9.867, 9.802, 19.381], [5.119, 1.551, 18.13], [2.974, 9.736, 19.292], [4.823, 9.899, 18.33], [4.162, 0.104, 13.556], [4.74, 5.762, 21.154], [6.994, 3.662, 14.806], [6.486, 3.279, 22.912], [3.025, 4.414, 19.325], [2.986, 9.896, 21.451], [5.877, 1.968, 16.07], [2.993, 6.085, 22.97], [6.504, 4.072, 19.376], [8.24, 0.506, 21.162], [9.909, 4.606, 19.309], [10.135, 2.113, 18.563], [2.497, 2.232, 17.945], [2.988, 0.839, 22.973], [7.814, 6.726, 17.957], [1.236, 0.507, 21.164], [4.735, 3.236, 20.958], [6.487, 9.897, 21.45], [8.436, 4.273, 17.24], [6.49, 6.086, 22.969], [5.538, 4.054, 16.977], [8.244, 3.23, 20.96], [8.24, 5.759, 21.158], [9.65, 0.92, 16.921], [4.706, 3.38, 18.741], [4.736, 1.985, 22.542], [4.741, 7.232, 22.548], [9.988, 6.084, 22.974], [9.989, 4.645, 21.446], [3.926, 2.372, 15.66], [1.24, 7.23, 22.553], [5.734, 0.975, 14.323], [6.491, 8.528, 22.922], [3.561, 10.153, 16.551], [4.739, 8.484, 20.966], [6.485, 0.839, 22.971], [1.094, 9.094, 18.751], [2.717, 4.27, 15.722], [9.898, 6.26, 13.789], [0.431, 1.928, 15.82], [6.196, 10.387, 16.56], [4.272, 8.856, 16.13], [8.493, 0.429, 15.201], [0.434, 1.354, 13.024], [0.284, 3.785, 14.539], [8.134, 0.299, 13.016], [2.059, 5.524, 13.25], [7.287, 8.615, 14.814], [10.493, 7.501, 18.287], [1.307, 3.747, 11.083]]}, "structure_after_r2SCAN": {"cell_angstrom": [10.5, 10.5, 28.0], "elements": "O O O Si O O Si O O Si Si Si O O Si Si O Si O Si O Si Si Si O O Si O Si O O O Si Si O O Si O O Si O O Si O O O O O O O O O O Si O Si Si O O Si O O O O O O O O Si O O O O O O O Hf Hf Hf Hf Hf Hf O Hf O Hf O O O O Hf O Hf O O O Hf O O Hf O O O O O O Hf Hf O O O O Hf Hf O O O O O O O O O O Hf O O O O O Hf Hf Hf Hf O Hf O Hf O O O O O Hf Ag Ag O O Be O Ag Ag Ag Ag O O Be", "tags": "1001000010000011101111011111001000101000010000101111001100011000011101012112222121111112122211222211221111112121212121112122212122112222121212211111111111111", "positions_angstrom": [[1.876, 2.368, 11.378], [1.394, 6.51, 7.281], [8.62, 4.161, 5.023], [9.482, 7.659, 10.421], [8.257, 10.079, 8.563], [5.277, 7.773, 5.495], [3.845, 8.242, 6.063], [9.301, 0.424, 6.462], [5.14, 8.264, 10.042], [4.896, 7.31, 8.774], [1.675, 0.043, 8.649], [8.517, 4.153, 8.151], [9.757, 8.275, 7.195], [2.667, 0.768, 7.612], [8.149, 9.576, 10.11], [7.754, 3.362, 13.311], [6.68, 2.56, 12.39], [6.628, 7.547, 6.349], [4.33, 5.896, 9.369], [3.03, 1.526, 10.69], [3.751, 2.283, 9.476], [6.163, 7.832, 14.164], [4.367, 3.67, 6.066], [4.866, 8.056, 11.625], [7.951, 7.908, 9.949], [9.498, 6.482, 11.548], [9.063, 4.889, 11.126], [9.734, 9.241, 10.747], [2.022, 5.938, 5.898], [6.277, 7.185, 7.916], [7.268, 10.418, 11.079], [3.202, 4.806, 5.932], [3.911, 0.792, 6.601], [8.727, 9.536, 7.113], [6.207, 2.479, 9.791], [3.847, 7.892, 7.667], [7.706, 9.801, 15.796], [3.892, 2.138, 5.643], [4.679, 3.568, 7.655], [0.535, 7.675, 8.001], [0.061, 2.708, 6.192], [10.374, 4.025, 11.186], [7.195, 4.681, 5.694], [7.486, 8.92, 6.281], [1.434, 8.998, 8.245], [0.747, 5.16, 5.181], [4.822, 8.69, 14.575], [3.81, 9.864, 5.82], [0.049, 7.042, 9.39], [9.154, 2.629, 13.492], [6.209, 7.843, 12.544], [4.374, 1.504, 11.746], [7.202, 4.192, 7.232], [10.064, 4.243, 5.843], [8.007, 4.687, 12.354], [3.884, 5.367, 10.847], [5.148, 2.332, 8.584], [7.341, 6.294, 5.632], [0.371, 0.977, 8.448], [5.543, 2.685, 11.296], [2.365, 0.152, 10.123], [2.702, 7.331, 5.309], [9.688, 4.899, 7.294], [8.979, 2.593, 8.268], [5.714, 4.137, 5.216], [2.339, 4.94, 11.007], [4.844, 4.147, 11.346], [8.37, 4.814, 9.642], [9.943, 1.676, 7.316], [4.038, 6.653, 11.841], [5.21, 1.019, 7.597], [4.043, 9.321, 12.122], [10.144, 0.81, 22.897], [6.186, 6.395, 14.864], [7.924, 1.762, 17.418], [1.394, 3.204, 20.881], [3.147, 4.621, 21.363], [1.394, 1.958, 22.469], [8.4, 7.203, 22.472], [9.938, 5.782, 17.436], [6.646, 4.622, 21.362], [8.459, 3.109, 18.766], [4.953, 8.143, 17.319], [8.401, 8.409, 18.762], [8.722, 9.368, 17.02], [2.439, 1.1, 16.12], [6.781, 9.523, 19.205], [8.406, 8.452, 20.89], [1.148, 4.738, 17.059], [1.396, 5.731, 21.082], [10.147, 9.867, 21.375], [1.398, 8.453, 20.889], [1.393, 3.445, 18.691], [9.154, 6.022, 15.579], [10.15, 8.499, 22.852], [3.146, 8.501, 22.845], [8.396, 1.956, 22.467], [3.144, 3.254, 22.838], [2.473, 0.571, 14.108], [7.079, 5.292, 16.253], [10.145, 3.252, 22.843], [4.895, 0.483, 21.079], [1.066, 10.208, 17.116], [10.012, 9.79, 19.281], [5.241, 1.514, 18.052], [3.132, 9.715, 19.208], [4.984, 9.851, 18.258], [4.288, 0.109, 13.582], [4.897, 5.735, 21.074], [7.094, 3.646, 14.806], [6.643, 3.252, 22.833], [3.16, 4.393, 19.246], [3.144, 9.869, 21.372], [6.028, 1.932, 16.015], [3.15, 6.058, 22.891], [6.653, 4.052, 19.283], [8.398, 0.479, 21.083], [10.075, 4.6, 19.216], [10.28, 2.093, 18.54], [2.651, 2.215, 17.865], [3.145, 0.813, 22.894], [7.941, 6.689, 17.838], [1.393, 0.481, 21.084], [4.893, 3.209, 20.879], [6.645, 9.87, 21.371], [8.581, 4.237, 17.152], [6.647, 6.059, 22.89], [5.618, 4.042, 16.927], [8.401, 3.204, 20.881], [8.398, 5.732, 21.079], [9.8, 0.849, 16.939], [4.832, 3.332, 18.695], [4.894, 1.959, 22.463], [4.899, 7.205, 22.469], [10.146, 6.057, 22.895], [10.147, 4.619, 21.367], [4.05, 2.308, 15.542], [1.397, 7.204, 22.474], [5.913, 0.94, 14.283], [6.648, 8.501, 22.843], [3.741, 10.117, 16.431], [4.897, 8.457, 20.887], [6.643, 0.812, 22.892], [1.258, 9.048, 18.712], [2.813, 4.105, 15.761], [9.519, 6.508, 13.67], [0.543, 1.902, 15.836], [6.358, 10.336, 16.505], [4.447, 8.804, 16.067], [8.652, 0.461, 15.184], [0.53, 1.443, 13.147], [-0.069, 3.908, 14.866], [8.256, 0.353, 12.94], [1.634, 5.361, 13.161], [7.487, 8.619, 14.71], [10.62, 7.47, 18.263], [1.344, 3.756, 11.042]]}, "run_times": ["melt and quench of 2 cells with the learned potential PET-MAD, 64 runs (157 atoms): 2,013 to 5,368 s each on 4 vCPUs (AMD EPYC, Intel Xeon).", "r²SCAN relaxation, 124 runs (157 atoms): 107 to 749 s each on 16 vCPUs (AMD EPYC, Intel Xeon).", "HSE06 single point, 4 runs (157 atoms): 592 to 692 s each on 16 vCPUs (AMD EPYC)."]}